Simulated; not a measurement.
{"formula": "Sb2OSe2", "space_group": "Cmc2_1", "property": "effective masses", "method": {"name": "r²SCAN without spin–orbit coupling or phonons, as the bare bands' conductivity masses, averaged over each edge's carriers at 300 K", "program": "The DFT code and BoltzTraP2 26.3.1", "known_error": "In our tests against HSE06 with spin–orbit coupling, r²SCAN's mean masses were 8% off for the electrons of 12 semiconductors and 13% off for the holes of nine, which were mostly too light."}, "notes": ["A carrier's mass is the harmonic mean over directions.", "The distance to the next band is the least at one k-point, among the states within 0.1 eV of the edge.", "Spin–orbit coupling on its heavy atoms can change the masses markedly.", "Coordinates of k are in the reciprocal axes of the conventional cell.", "The remaining notes are on the crystal's structure and ground state.", "With spin–orbit coupling a gap in r²SCAN is usually too narrow, so it needn't be nearer the real one than the gap without."], "caution": "The crystal's structure or ground state is in some doubt; see the notes after the results.", "values": {"electron_mass_mₑ": 0.29, "electron_masses_by_direction_mₑ": {"along c": 0.26, "along a": 0.27, "along b": 0.33}, "electron_density_of_states_mass_mₑ": 0.43, "effective_density_of_conduction_states_at_300_K_per_cm3": 7.2e+18, "conduction_bottom_at": "near k = (0, 0.55, 0)", "distance_to_the_next_conduction_band_eV": 0.84, "hole_mass_mₑ": 0.58, "hole_masses_by_direction_mₑ": {"along c": 0.53, "along b": 0.56, "along a": 0.64}, "hole_density_of_states_mass_mₑ": 0.89, "effective_density_of_valence_states_at_300_K_per_cm3": 2.1e+19, "valence_top_at": "near k = (0.38, 1, 0)", "distance_to_the_next_valence_band_eV": 0.52}, "structure": {"cell": {"a": 3.923, "b": 15.444, "c": 7.897}, "sites": [["Sb", "4a", 0, 0.0643, 0], ["Sb", "4a", 0, 0.3331, 0.1707], ["O", "4a", 0, 0.1065, 0.7554], ["Se", "4a", 0, 0.2879, 0.516], ["Se", "4a", 0, 0.4541, 0.892]], "relaxed_in": "r²SCAN", "starting_structure": "a calculated one from the Alexandria database"}, "ground_state": {"method": "r²SCAN", "program": "dft", "energy_above_hull_meV_per_atom": 125, "magnetic_order": "none"}, "notes_on_the_results": {"notes": ["The remaining notes are on the crystal's structure and ground state.", "Another structure of this formula, one built by analogy with a form of Sb₂OS₂, in space group P-1, whose strongest bonds, judged by their lengths, form layers, lies 118 meV per atom below the crystal.", "Without spin–orbit coupling, a narrow gap in r²SCAN of a compound of Sb, Te, Hg or Tl can be too wide as well as too narrow."]}, "run_times": {"this_property": ["r²SCAN single point with band energies, 2 runs (10 atoms, 120 k-points): 28 s (bands at 1 k-point) and 53 s (bands at 64 k-points) on 4 vCPUs (Intel Xeon).", "r²SCAN single point with band energies, 5 runs (10 atoms, 120 k-points): from 9 s (bands at 222 k-points) to 22 s (bands at 274 k-points) on 16 vCPUs, summing to 84 s.", "BoltzTraP2, band interpolation and Boltzmann transport (10 atoms, 3 bands, 769 irreducible k-points): 23 s on 4 vCPUs (Intel Xeon).", "Together these used 29 vCPU-minutes."]}}